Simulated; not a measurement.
{"property": "XPS core-level shifts at a defect", "host": "bulk 2H-MoS₂", "formula": "MoS2", "space_group": "P6_3/mmc", "defect": "Re on a site of Mo", "symbol": "Re_Mo(+1)", "charge": 1, "series": ["Core-level shifts of the host's atoms around a guest on a site of Mo in bulk 2H-MoS₂"], "method": "Every value is calculated by DFT, and not measured, in the plane-wave PAW program VASP 6.6.1. The cell has 120 sites, on the measured lattice (Physical Review B 65, 0921051, 2002), with one mean-value k-point, a cutoff of 320 eV and the PAW files Mo_sv, Re_pv and S_GW. The start is the lowest state of this charge in an earlier search of many sites, shapes and spins, in r²SCAN and HSE06. Its relaxation is in the meta-GGA r²SCAN, as a closed shell. That state's bonds, charges and core levels are used to choose at most three atoms, within 5.5 Å of the defect. On that structure, r²SCAN, the screened hybrid HSE06 and the GGA PBEsol give each one's binding energy as the difference of two total energies (ΔSCF), without and with a whole core hole. Its electron leaves the cell, the valence electrons relax, and the atoms and the other core electrons are held. The hole has no spin, and there is no spin–orbit coupling. Such an energy holds a constant of the PAW file, so only its shift is given, from a reference in the same supercell. Our own code aligns each cell with the perfect one by its far atoms' core levels, and takes out the potential of a charged defect's images, as Kumagai and Oba's point charges (Phys. Rev. B 89, 195205) in the crystal's calculated static permittivity. Bader charges are from critic2, with the smooth valence density summed in the whole density's basins, so they can differ from all-electron ones. The warm-ups start from neutral atoms' density, which in a charged cell draws a harmless warning from VASP's mixer (BRMIX).", "definitions": "A positive shift is to a higher binding energy. It's that between two peaks of one sample, with one Fermi level, in the limit of few defects. A defect that moves the Fermi level also moves all the peaks together, which isn't counted. A charged defect's own potential is counted, with no screening by free carriers or by a nearby defect of the other sign. The initial-state part is from the Kohn–Sham core level in the ground state, and the screening part is the rest, which is negative where the electrons screen the hole better than at the reference. The final state is the one that an SCF with a closed shell reached, and there are no satellites, widths or intensities. Few atoms lie beside a dilute defect, so a shift doesn't show that its peak could be seen. A small v is a vacancy.", "lab_check": "This method missed its lab check, whose mark was a mean miss of 25%. On 36 shifts of a host's atom with one or two known bonds changed, r²SCAN's mean miss was 0.63 eV, or 56% of the measured shifts' mean size (59% in HSE06 and 52% in PBEsol). Of the 34 that were measured at 0.3 eV or more, it gave 33 the right sign and 1 almost no shift, but it gave the smaller shift of Si–H in silicon the wrong sign. All are lines of O, C, Si, Ge or As, so no metal's line was checked, and none was measured at a lone defect in a bulk crystal. They are of the same bond at a surface, at an interface or in a film, where its strain, screening and charge differ. Our shift was too large in 13 of the 14 where our defect was charged (mostly O–H), and too small in 15 of the 22 where it was neutral. On 6 shifts between two forms of a guest, mostly in heavily doped or implanted samples, r²SCAN's mean miss was 2.55 eV (89%), with every sign right. Most of that miss is from two shifts in SiO₂ between forms of opposite charge, which it made about 2.5 times too large.", "known_error": "In our tests in r²SCAN, a cell about twice as large moved 35 shifts at 16 charged defects by a mean 0.02 eV (1.5% of their mean size) and at most 0.08, and 12 shifts at 6 neutral ones by a mean 0.04 eV (6%) and at most 0.15, at a deep defect in silicon. A cutoff of 600 eV with harder PAW files for the light elements moved 20 shifts by a mean 0.01 eV (0.7%). Like atoms' core levels in the perfect cells differ by up to 0.04 eV, and mostly by under 0.01, so a shift of under 0.1 eV means little. Searching 61 defects again, with three times the random moves, found a lower state at 7 of their 183 stable charges (4%).", "notes": ["Re's own line isn't given, as this defect is the reference for Re's other forms in this crystal.", "In our tests on a few gas molecules, the frozen core of this PAW file for S made S 2p shifts about 6% larger than all-electron ΔSCF's in PySCF.", "In our test on one pair of gas molecules, the frozen core of this PAW file for Mo made the Mo 3d shift 7% larger than all-electron ΔSCF's in PySCF."], "lines": [{"line": "S 2p", "atom": "S2", "which": "the S whose bonds the defect changes most, or one of several such, which is on or near a site of its own, 2.4 Å from the nearest part of the defect", "neighbours_in_r²SCAN": "1 Re at 2.38 Å and 2 Mo at 2.40 Å", "Bader_charge_in_r²SCAN_e": -0.55, "against": "the line of S in the perfect crystal", "shift_eV": {"r²SCAN": 0.7, "HSE06": 0.73, "PBEsol": 0.68}, "agreement_between_methods": "The three methods agree on the sign. They span 0.05 eV, or 7% of their mean size.", "parts_in_r²SCAN_eV": {"initial_state": 0.7, "screening": 0.0}, "alignment_and_images_included_in_r²SCAN_eV": 0.22, "reference_sites_in_r²SCAN": [{"neighbours": "3 Mo at 2.40 Å", "Bader_charge_e": -0.62}]}, {"line": "Mo 3d", "atom": "Mo12", "which": "of the Mo at and around the defect, the one with the largest initial-state shift, which is on or near a site of its own, 3.2 Å from the nearest part of the defect", "neighbours_in_r²SCAN": "6 S at 2.40 Å", "Bader_charge_in_r²SCAN_e": 1.27, "against": "the line of Mo in the perfect crystal", "shift_eV": {"r²SCAN": 0.48, "HSE06": 0.5, "PBEsol": 0.46}, "agreement_between_methods": "The three methods agree on the sign. They span 0.04 eV, or 8% of their mean size.", "parts_in_r²SCAN_eV": {"initial_state": 0.48, "screening": 0.0}, "alignment_and_images_included_in_r²SCAN_eV": 0.21, "reference_sites_in_r²SCAN": [{"neighbours": "6 S at 2.40 Å", "Bader_charge_e": 1.24}]}], "structure_in_r²SCAN": {"shape": "One Re lies on a 6-fold site of Mo, with 6 S at 2.38 Å.", "largest_force_eV_per_Å": 0.01, "triplet_above_the_closed_shell_at_this_structure_and_k_point_eV": 1.21, "nearest_and_most_shifted_atoms": {"columns": "atom, x, y and z (Å from the defect's middle), Bader charge (e), and initial-state shift (eV; Mo 3d and S 2p) from its own site in the perfect crystal, or for one of the defect's own atoms from its reference", "rows": ["Re1 0.000 0.000 0.000 +0.92 –", "S2 0.000 1.811 -1.547 -0.55 +0.70", "S3 0.000 1.811 1.547 -0.55 +0.70", "S4 1.569 -0.906 1.547 -0.55 +0.70", "S5 1.569 -0.906 -1.547 -0.55 +0.70", "S6 -1.569 -0.905 1.547 -0.55 +0.70", "S7 -1.569 -0.906 -1.547 -0.55 +0.70", "Mo8 1.584 2.737 0.000 +1.26 +0.48", "Mo9 -1.585 2.737 0.000 +1.27 +0.48", "Mo10 1.579 -2.741 -0.001 +1.27 +0.48", "Mo11 -1.579 -2.741 0.000 +1.27 +0.48", "Mo12 3.164 0.005 0.000 +1.27 +0.48", "Mo13 -3.164 0.005 0.000 +1.27 +0.48", "S14 3.172 1.832 1.558 -0.61 +0.39", "S15 3.172 1.832 -1.559 -0.61 +0.39", "S16 -3.172 1.832 -1.559 -0.61 +0.39"]}, "primitive_cell_Å": ["3.1690 0.0000 0.0000", "-1.5845 2.7444 0.0000", "0.0000 0.0000 12.3240"], "supercell_matrix": [[4, 0, 0], [0, -1, -1], [3, 5, 0]], "nearest_image_Å": 12.7}, "run_times": ["r²SCAN relaxation in VASP, with core levels and a triplet's single point (120 atoms): 598 s on 16 vCPUs (AMD EPYC).", "r²SCAN relaxation of the perfect cell in VASP, with core levels (120 atoms): 196 s on 16 vCPUs (AMD EPYC).", "r²SCAN single point in VASP, and its Bader charges in critic2, 2 runs (120 atoms): 137 to 224 s each on 16 vCPUs (AMD EPYC, Intel Xeon).", "r²SCAN single points without a core hole and with each, in VASP, from a semilocal warm-up, 3 runs (120 atoms): 333 to 1,677 s each on 16 vCPUs (AMD EPYC, Intel Xeon).", "HSE06 single point without a core hole, in VASP, from a semilocal warm-up, 2 runs (120 atoms): 1,398 to 10,075 s each on 16 vCPUs (AMD EPYC, Intel Xeon).", "HSE06 single point with a core hole, in VASP, from a semilocal warm-up, 4 runs (120 atoms): 765 to 1,221 s each on 16 vCPUs (AMD EPYC, Intel Xeon).", "PBEsol single points without a core hole and with each, in VASP, from a semilocal warm-up, 3 runs (120 atoms): 154 to 542 s each on 16 vCPUs (AMD EPYC).", "PBEsol single point without a core hole, in VASP, from a semilocal warm-up (120 atoms): 152 s on 16 vCPUs (AMD EPYC)."]}